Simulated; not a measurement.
{"formula": "YIrO4", "space_group": "P2_1/c", "property": "surface energy and band edges", "of": {"face": "(0 0 1)", "termination": "O, with Y at 0.38 Å beneath it as cut"}, "method": {"name": "r²SCAN on a slab, with HSE06 for the band edges that are marked so", "program": "dft", "known_error": "Magnets with a gap are untested, and on ten faces of other crystals ionisation energies were on average 0.8 eV too low in r²SCAN and 0.4 eV off in HSE06, and up to 1.7 and 1.1 too low."}, "notes": ["The slab was started in the crystal's magnetic order, and no other was tried at the face.", "The moments are sizes, for each element's outermost atoms, however deep those lie. Each is within a sphere whose radius is about 0.4 of its atom's shortest bond, so a change in that bond at the face changes the value by that alone.", "The cut breaks 10.0 Y–O (2.18 to 2.52 Å) and 5.0 Ir–O (1.95 Å) bonds per nm², for the two new faces together.", "The slab's atoms weren't shaken in DFT, so any distortion that orders the orbitals at the face may have been missed. In our tests with a U on six faces whose ions have a choice of orbitals, shaking lowered two surface energies, by 12 and 23%.", "The slab is bare and stoichiometric. A learned potential (PET-OMat) chose its cut and starting positions, from which r²SCAN relaxed it, with its middle held. A reconstruction may have been missed.", "The remaining notes are on the crystal's structure and ground state.", "The ground state's two gaps alone don't show whether spin–orbit coupling has inverted the bands.", "The magnetic orders were compared without spin–orbit coupling, which is strong on Ir, and can change which is lowest.", "r²SCAN can choose the wrong magnetic order, or give one to a crystal that really has none."], "caution": "Some of these results are doubtful; see the notes after them.", "values": {"surface_energy_J_per_m2": 1.3, "ionisation_energy_eV": 4.81, "electron_affinity_eV": 4.63, "ionisation_energy_hse06_eV": 5.49, "electron_affinity_hse06_eV": 4.29, "gap_at_face_eV": 0.18, "tensile_surface_stress_averaged_over_directions_N_per_m": 0.9, "outer_atoms_move_out_from_slab_middle_A": {"O": -0.07}, "moment_within_spheres_of_topmost_atoms_μB": {"Ir": 0.66}, "their_moment_within_spheres_in_the_crystal_μB": {"Ir": 0.71}}, "structure": {"cell": {"a": 7.524, "b": 5.334, "c": 7.335, "beta": 98.94}, "sites": [["Y", "4e", 0.1523, 0.2205, 0.392], ["Ir", "4e", 0.338, 0.7292, 0.1995], ["O", "4e", 0.1121, 0.5257, 0.1764], ["O", "4e", 0.1873, 0.0122, 0.1205], ["O", "4e", 0.3328, 0.6228, 0.9445], ["O", "4e", 0.4399, 0.0976, 0.8049]], "relaxed_in": "r²SCAN", "starting_structure": "a calculated one from the Alexandria database", "slab": {"atoms": 72, "thickness_A": 21.7, "surface_cell": {"a": 5.33, "b": 7.52, "gamma": 90.0}}}, "ground_state": {"method": "r²SCAN", "program": "dft", "energy_above_hull_meV_per_atom": 11, "magnetic_order": "antiferromagnetic"}, "notes_on_the_results": {"notes": ["Those differ slightly, which adds to the error of any difference between the runs, and can by itself fail a check.", "The values leave out spin–orbit coupling, which takes the crystal's gap from 0.18 to 0.10 eV, and can move both band edges. If it inverts the bands, the real face may have states that cross the gap.", "The remaining notes are on the crystal's structure and ground state.", "Without a U, the gap in r²SCAN of a compound with moments on an open d shell can be several times too narrow.", "By the formula's charges, its Ir has four 5d electrons, and in an octahedron spin–orbit coupling usually leaves such an ion with no moment (J = 0). So the real crystal may well have no moments on Ir, and no order of them. In our tests K₂OsBr₆ and Ba₂YIrO₆ kept their moments even with the coupling, though both are really non-magnetic (Warzanowski et al., doi:10.1103/PhysRevB.108.125120, 2023; and Hammerath et al., arXiv:1707.06027, 2017)."]}, "run_times": {"this_property": ["The learned potential PET-OMat, first guess at the structure, which DFT may not use (24 atoms): 9 s on 4 vCPUs (Intel Xeon).", "The learned potential PET-OMat, screening and relaxations of candidate slabs, 4 runs: from 3.5 min (at most 96 atoms, 1 face) to 8.2 min (at most 96 atoms, 13 faces) on 16 vCPUs, summing to 21 min.", "r²SCAN relaxation in a fixed cell, 7 runs (15 k-points, spin-polarised, cell with vacuum): from 53 s (48 atoms, 5 steps) to 4.9 min (72 atoms, 9 steps) on 16 vCPUs, summing to 18 min.", "r²SCAN single point, 15 runs (spin-polarised): from 19 s (48 atoms, 6 k-points, cell with vacuum) to 3.6 min (72 atoms, 18 k-points, cell with vacuum) on 16 vCPUs (AMD EPYC), summing to 19 min.", "r²SCAN single point with band energies, 5 runs (spin-polarised): from 19 s (24 atoms, 64 k-points, bands at 1 k-point) to 4.5 min (72 atoms, 18 k-points, bands at 22 k-points, cell with vacuum) on 16 vCPUs (AMD EPYC), summing to 16 min.", "r²SCAN single point with band energies (24 atoms, 24 k-points, bands at 1 k-point, spin-polarised): 22 s on 4 vCPUs (AMD EPYC).", "HSE06 single point with band energies (24 atoms, 24 k-points, bands at 4 k-points, spin-polarised): 1.7 min on 16 vCPUs (AMD EPYC).", "HSE06 single point, 4 runs (48 atoms, spin-polarised, cell with vacuum): from 3.4 min (6 k-points) to 4.3 min (9 k-points) on 16 vCPUs (AMD EPYC), summing to 15 min.", "r²SCAN relaxation in a fixed cell, with its SCF unconverged (48 atoms, 15 k-points, spin-polarised, cell with vacuum): 10 min on 16 vCPUs (AMD EPYC).", "r²SCAN relaxation in a fixed cell (48 atoms, 15 k-points, spin-polarised, cell with vacuum, 14 steps): 59 min on 32 vCPUs (AMD EPYC).", "Together these used 58 vCPU-hours.", "These runs were for 4 cuts of its faces together."]}}